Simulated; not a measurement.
{"material": "amorphous Si₃₅N₃₃H₂₁C₁₁ at 2.658 g/cm³", "nominal_atomic_percent": {"C": 11.0, "H": 21.0, "N": 33.0, "Si": 35.0}, "how_its_cells_were_made": "Learned potentials (NEPs) cooled 6 melts of about 118 atoms (starting temperature 4000 K) at 8.7 to 35 K/ps, at the stated density. Of several coolings of each, the amorphous one of lowest energy was annealed by the learned potential PET-MAD. The amorphous ones were 1 from NEP89 and 5 from the NEP fitted to PBEsol. VASP, in r²SCAN+rVV10 without spin, then relaxed each glass's atoms at 0 K. Springs hindered gas molecules from forming while it was hot. The density is an input. So fast a quench leaves far more dangling bonds than a real film has, and the composition may really crystallise or unmix.", "cell": "Number 5 of 6. One cell's values scatter about the glass's.", "atoms_in_the_cell": {"C": 13, "H": 25, "N": 39, "Si": 41}, "structure": {"method": "A learned potential's quench, last relaxed in r²SCAN+rVV10 by our DFT code.", "cubic_cell_side_angstrom": 10.549, "positions_angstrom": {"C": [[1.21, 5.83, 0.32], [10.23, 5.51, 8.45], [2.46, 10.32, 0.05], [7.85, 7.61, 6.48], [4.52, 8.61, 9.03], [6.16, 5.56, 9.49], [6.79, 4.2, 1.61], [1.22, 0.32, 5.13], [4.27, 6.93, 3.7], [3.61, 5.65, 6.62], [9.9, 5.95, 5.02], [1.88, 7.76, 4.3], [5.27, 3.13, 7.55]], "H": [[2.34, 4.8, 4.39], [10.1, 0.48, 10.54], [3.76, 4.8, 5.95], [9.88, 8.61, 0.68], [2.09, 1.24, 1.49], [3.21, 6.49, 6.04], [4.35, 7.06, 4.78], [8.6, 7.24, 2.83], [5.14, 7.8, 6.24], [0.31, 4.47, 2.81], [4.6, 5.95, 6.98], [1.86, 3.42, 0.97], [1.5, 9.84, 0.28], [10.32, 5.63, 5.99], [9.48, 2.57, 7.21], [4.28, 5.54, 1.67], [7.6, 3.28, 9.76], [0.29, 7.53, 2.11], [1.5, 6.56, 10.12], [2.54, 7.78, 7.83], [6.51, 0.04, 4.31], [5.65, 6.49, 9.23], [4.27, 7.62, 8.63], [5.6, 8.57, 9.22], [0.64, 10.29, 2.48]], "N": [[6.34, 7.24, 1.57], [3.93, 4.63, 1.4], [7.45, 4.92, 6.65], [1.46, 2.19, 9.53], [7.49, 9.14, 10.25], [9.72, 8.93, 4.21], [9.15, 0.95, 3.67], [3.21, 9.61, 6.38], [0.89, 4.7, 8.01], [2.88, 0.73, 1.07], [8.88, 10.35, 7.17], [6.47, 0.86, 3.7], [2.92, 8.01, 1.46], [7.74, 1.42, 1.02], [1.17, 10.42, 8.02], [2.21, 2.61, 6.84], [9.49, 0.56, 9.73], [5.07, 9.8, 1.07], [9.69, 8.28, 8.77], [7.81, 9.59, 2.2], [6.89, 0.96, 8.8], [1.96, 7.12, 8.32], [4.67, 2.09, 2.43], [10.36, 2.07, 7.41], [6.05, 10.03, 6.69], [8.67, 6.37, 0.32], [5.08, 2.82, 10.21], [10.47, 2.96, 5.0], [6.63, 8.47, 4.17], [0.23, 8.26, 6.55], [4.12, 1.49, 5.26], [7.71, 2.05, 6.16], [3.96, 0.9, 8.24], [7.04, 5.9, 4.06], [5.92, 3.51, 4.61], [3.3, 4.67, 9.28], [3.7, 10.05, 3.46], [9.75, 3.67, 0.38], [8.5, 3.65, 3.84]], "Si": [[10.01, 5.33, 10.31], [7.0, 4.32, 3.47], [8.05, 3.12, 0.61], [6.41, 8.48, 5.89], [3.86, 2.19, 6.82], [10.51, 10.41, 3.79], [0.19, 7.65, 4.81], [0.92, 1.97, 5.88], [4.22, 0.44, 2.05], [3.71, 8.97, 0.22], [5.1, 3.35, 1.31], [2.46, 5.48, 8.03], [6.98, 5.87, 0.62], [0.26, 7.19, 8.1], [4.48, 9.82, 7.54], [9.09, 8.65, 7.17], [0.51, 2.48, 0.58], [1.12, 3.05, 8.13], [2.6, 4.65, 0.31], [5.43, 1.83, 8.9], [3.2, 8.39, 3.2], [8.05, 6.09, 5.48], [7.73, 5.96, 8.14], [10.11, 0.49, 8.18], [1.57, 6.86, 1.79], [1.46, 9.6, 6.52], [7.8, 0.67, 2.6], [8.9, 8.05, 10.27], [6.58, 8.92, 1.17], [7.35, 0.6, 7.12], [7.84, 0.33, 10.13], [5.28, 2.03, 4.06], [6.02, 7.07, 3.32], [8.26, 8.52, 3.44], [8.85, 2.25, 4.75], [2.56, 6.11, 3.7], [2.27, 0.72, 9.08], [6.61, 3.49, 6.27], [4.98, 4.24, 9.13], [10.08, 4.37, 4.06], [3.13, 0.09, 4.94]]}}, "density": {"method": "It's an input.", "g_per_cm3": 2.66}, "pressure": {"method": "The static pressure at that density, in r²SCAN+rVV10 by our DFT code.", "known_error": "It was within 1.5 GPa of VASP's in 19 films. It depends on the quench, and isn't a prediction of a deposited film's stress.", "gpa": 0.9}, "thermal_conductivity": {"method": "Calculated by the harmonic theory of Allen and Feldman, in r²SCAN+rVV10 without spin, by our plane-wave PAW DFT code. That relaxed the cell's atoms again at its volume, to 0.003 eV/Å, and found its force constants by perturbation theory, at 500 eV and the k-point (¼, ¼, ¼). They were interpolated to 4×4×4 wavevectors, with the long-ranged forces of the Born charges. A mode's diffusivity sums its couplings to the others by the heat flux, and we gave that sum's delta function a Gaussian's standard deviation of 1.8 meV, which is four spacings of the lower half of the modes. The modes have Bose–Einstein statistics, and the structure is frozen at every temperature. Anharmonicity, the long free paths of sound waves, any electrons' heat and a film's interfaces are left out.", "known_error": "It failed its check, and can read far too low. For 17 films of silicon nitride, silicon and carbon at room temperature, it gave a median 0.7 of the measured value, and 0.4 to 1.0 for eight in ten. It told them apart no better than one constant does. Hydrogenated silicon came out at a third of the measured value, and a bulk diamond-like carbon at under a tenth. Three carbon films read 0.8 to 1.5 at room temperature, and 0.4 to 0.9 at 100 K.", "cautions": ["Some of these results are doubtful; see the notes after them."], "at_300_k_w_per_m_k": 1.11, "along_x_y_and_z_at_300_k_w_per_m_k": [1.15, 1.13, 1.05], "by_temperature_w_per_m_k": {"100 K": 0.42, "150 K": 0.671, "200 K": 0.863, "250 K": 1.01, "300 K": 1.11, "400 K": 1.26, "500 K": 1.35, "600 K": 1.4}, "notes_on_the_results": {"cautions": ["In this cell, halving or doubling the Gaussian changes the value at 100 K by 15%."]}}, "dielectric_response": {"method": "Perturbation theory in r²SCAN+rVV10 by our DFT code, on a shifted 2×2×2 mesh, with the ions' part from the harmonic modes at Γ. One soft mode can dominate that part in a cell.", "known_error": "These weren't checked against measurements, and defect levels in a quenched cell's gap can inflate them. In 16 cells the electronic constant was a median 7% above that of a method in VASP, and the static one 11%.", "electronic_dielectric_constant": 4.86, "static_dielectric_constant": 9.93, "mean_born_charges_e": {"C": -1.9, "H": -0.05, "N": -2.52, "Si": 3.03}}, "run_times": ["r²SCAN+rVV10 relaxation, perturbation theory with a field and Allen–Feldman sums in our DFT code (118 atoms): 657 s on 16 vCPUs (AMD EPYC)."]}